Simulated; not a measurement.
{"formula": "Ca2TiIr3", "space_group": "P6_3/mmc", "property": "optical response and colour of a metal", "method": {"name": "r²SCAN", "program": "dft", "known_error": "In our tests on 21 metals, its reflectance near 633 nm missed the measured one by 4 percentage points in the median, but by 19 to 28 in copper, TiN and AuAl₂, and in an earlier test by 38 in VN."}, "notes": ["The spectrum is that of independent particles, without local fields or spin–orbit coupling. The free electrons' damping isn't calculated, but taken as 0.1 eV. The transitions between bands are smeared by 0.1 eV, and their lifetimes, which would smooth peaks and dips, are left out.", "A reflectance is a flat surface's at normal incidence, and the colour is that of its mirror reflection in daylight. They and ε are means over polarisations. The film is free-standing and has that mean ε, and the sunlight is AM1.5G. The sphere is far smaller than the wavelength, and a value for a range is a mean over photon energy.", "The lowest plasmon is taken as the first energy at which ε₁ rises through zero with an ε₂ under 2, or under 5 if that zero is sharp. The strongest peak of energy loss can lie far higher. Over 8 eV ε₁ often grazes zero, so the plasmon can be many eV wide, and another zero could have counted. Its energy hasn't been tested against measurement."], "values": {"unscreened_plasma_energy_of_free_electrons_eV": 3.85, "least_unscreened_plasma_energy_over_polarisations_eV": 3.57, "polarisation_of_plasmon_and_onset": "along c", "lowest_plasmon_eV": 11.75, "interband_onset_eV": null, "reflectance_percent": {"450 nm": 50, "550 nm": 55, "633 nm": 58, "650 nm": 57}, "permittivity_at_633_nm": {"ε1": 0.72, "ε2": 26}, "interband_ε2": {"0.5 eV": 43, "0.75 eV": 31, "1 eV": 29, "1.25 eV": 34, "1.5 eV": 29, "2 eV": 26, "3 eV": 15, "5 eV": 7.8}, "colour_CIELAB": {"L*": 79, "a*": 1, "b*": 5, "C*": 5}, "sunlight_absorbed_by_an_opaque_piece_percent": 42, "daylight_through_a_10_nm_film_percent": 22, "width_of_hyperbolic_range_eV": 0.0, "absorption_of_a_small_sphere_in_water_um2_per_um3": {"400 to 700 nm": 14, "700 to 1350 nm": 4.7}, "mean_interband_ε2_from_800_to_2500_nm": 32}, "structure": {"cell": {"a": 5.61, "c": 7.96}, "sites": [["Ca", "4f", "1/3", "2/3", 0.0685], ["Ti", "2a", 0, 0, 0], ["Ir", "6h", 0.8283, 0.6566, 0.25]], "relaxed_in": "r²SCAN", "starting_structure": "a guess, made by putting other elements into another crystal's structure, and relaxing or resizing it with learned potentials"}, "ground_state": {"method": "r²SCAN", "program": "dft", "energy_above_hull_meV_per_atom": 0, "magnetic_order": "none"}, "notes_on_the_results": {"notes": ["The free electrons' plasma energy is 3.85 eV (3.6 across c and 4.3 along c). The plasmon is given for light polarised along c, where the crystal conducts best. That polarisation's ε₁ first rises through zero at 1.07 eV, but with an ε₂ of 25 that is too damped to count as a plasmon. The lowest zero that is sharp, or has little loss, is the plasmon at 11.75 eV.", "For light polarised along c, the ε₂ of the transitions between bands is already over 1 at 0.3 eV, the lowest energy that is looked at, so no onset is given. A clear window, in which it stays under 1 just above the plasmon, is looked for only where the plasmon lies under 5 eV.", "At 633 nm, by axis, ε is −0.88 + 24i across c and 3.9 + 31i along c.", "The absorption of a small sphere of it in water has no strong, clear peak between 0.5 and 5 eV, but rises to 68 μm² per μm³ by 5 eV. The sphere's plasmon needs ε₁ near −3.5 and a small ε₂.", "From 3.38 eV to 3.95 eV, ε₁ is negative for one polarisation and positive for another, and that is the widest of several such stretches. But to count as hyperbolic it has to be larger in size than ε₂ in both, and no such range is 0.05 eV wide. Within that stretch it comes nearest at 3.52 eV, where ε is −3.0 + 17i across c and 1.4 + 13i along c."]}, "run_times": {"this_property": ["r²SCAN single point with independent-particle optics (12 atoms, 384 k-points, 208 bands, k·p interpolation between the k-points): 2.1 min on 4 vCPUs (AMD EPYC)."]}}